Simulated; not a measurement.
{"formula": "YbAlB4", "space_group": "Pbam", "property": "relaxed structure and formation energy", "method": {"name": "r²SCAN", "program": "our DFT code", "known_error": "On alloys and other crystals with few anions or none in our tests, it missed measured formation enthalpies by 0.05 eV per atom and volumes by 1.5% on average. Its competing phases and elements may have used any of our builds. Put on one zero, their energies agreed within 0.13 meV per atom in nine of ten, but about one magnetic run in fifty ended in another state."}, "notes": ["A learned potential took the relaxation's first steps, and DFT finished it. No distortion of lower symmetry was looked for, except any that an order of spins or orbitals brings, so the crystal may be unstable against one.", "The values with spin–orbit coupling rest on a further run, with no atom moved. All the others leave it out. In our tests on six compounds, our DFT code and VASP differed by 0.01 eV per atom on average in the coupling's effect on the formation energy.", "The hull is built from a list of measured and predicted phases of these elements, in the same method. Most of those were relaxed by a learned potential and then loosely by DFT, which in a few left the potential's cell as it was.", "The states at the Fermi level are averaged over about 0.1 eV.", "A label such as B1 counts that element's sites, in the structure's order.", "The formation energy is relative to fcc Yb, fcc Al and α-rhombohedral B.", "r²SCAN binds trivalent Yb too weakly, by about 0.6 eV for each Yb atom beyond its usual error, and divalent YbCl₂ by 0.4, in our tests against measurement. It also puts Yb's filled 4f levels too high, which narrows the gap of a compound of divalent Yb or closes it."], "values": {"formation_energy_eV_per_atom": -0.506, "energy_above_hull_meV_per_atom": 0, "cohesive_energy_eV_per_atom": 5.57, "band_gap_eV": 0.0, "states_at_fermi_level_per_eV_per_atom": 0.31, "unenhanced_sommerfeld_coefficient_mJ_per_K2_per_mol_of_atoms": 0.72, "density_g_per_cm3": 6.8, "volume_Å3_per_atom": 9.9, "magnetic_order": "none", "formation_energy_with_spin_orbit_eV_per_atom": -0.52, "band_gap_with_spin_orbit_eV": 0.0, "states_at_fermi_level_with_spin_orbit_per_eV_per_atom": 0.46, "dimensions_of_bonding": 3, "is_polar": false, "nearest_neighbours_Å": {"B–B": 1.73, "Al–B": 2.25, "Yb–B": 2.6}, "neighbours": {"Yb": "14 B at 2.60 to 2.73 Å, 4 Al at 2.98 to 3.11 Å and 2 Yb at 3.47 Å", "Al": "10 B at 2.25 to 2.36 Å, 1 Al at 2.67 Å and 4 Yb at 2.98 to 3.11 Å", "B1": "3 B (1 at 1.75, 1 at 1.76 and 1 at 1.89 Å), 2 Al at 2.32 Å and 4 Yb (2 at 2.67 and 2 at 2.73 Å)", "B2": "3 B (1 at 1.74, 1 at 1.75 and 1 at 1.76 Å), 4 Al at 2.36 Å and 2 Yb at 2.60 Å", "B3": "3 B (1 at 1.73, 1 at 1.75 and 1 at 1.86 Å), 2 Al at 2.31 Å and 4 Yb at 2.71 Å", "B4": "3 B (1 at 1.75, 1 at 1.86 and 1 at 1.89 Å), 2 Al at 2.25 Å and 4 Yb (2 at 2.69 and 2 at 2.72 Å)"}, "lowest_mixture_of_other_formulas": [{"formula": "YbB4", "space_group": "P4/mbm", "share_of_atoms": 0.833, "formation_energy_eV_per_atom": -0.585, "structure_is_from": "the Materials Project"}, {"formula": "Al", "share_of_atoms": 0.167}], "energy_above_that_mixture_meV_per_atom": -19}, "measured": ["Measured at 298 K: a = 5.922 Å, b = 11.473 Å and c = 3.506 Å (Macaluso et al., Chemistry of Materials, 2007; COD 4002012). The relaxed volume is 0.3% smaller. In the measured cell, the relaxed fractional coordinates put every atom within 0.02 Å of its measured place.", "Measurements find no magnetic order, down to 0.4 K, by heat capacity (Kuga et al., arXiv:1211.6311, 2012).", "The measured valence of the f ion is 2.73, at 20 K (quoted by Kuga et al., arXiv:1211.6311, 2012).", "The measured Sommerfeld coefficient is about 130 mJ/K² per mole of formula units, at a low temperature, by heat capacity (Kuga et al., arXiv:1211.6311, 2012).", "Measured: Sommerfeld coefficient 21.7 mJ/(K²·mol of atoms) (α, approximate, low-temperature value).", "Measured: Sommerfeld coefficient 21.7 mJ/(K²·mol of atoms) (α).", "Measured: Sommerfeld coefficient 21.7 mJ/(K²·mol of atoms) (α, approximate, low-temperature Fermi liquid state).", "Measured: band gap 0 eV (α, a metal, no gap).", "Measured: volume 9.93 Å³/atom (298 K, diffraction)."], "structure": {"cell": {"a": 5.944, "b": 11.509, "c": 3.472}, "sites": [["Yb", "4g", 0.129, 0.1504, 0], ["Al", "4g", 0.1399, 0.409, 0], ["B", "4h", 0.0263, 0.6931, 0.5], ["B", "4h", 0.1143, 0.5472, 0.5], ["B", "4h", 0.1327, 0.9692, 0.5], ["B", "4h", 0.2085, 0.8122, 0.5]], "relaxed_in": "r²SCAN", "before_relaxation": {"source": "a measured one from the Crystallography Open Database", "space_group": "Pbam", "cell": {"a": 5.922, "b": 11.473, "c": 3.506}, "sites": [["Yb", "4g", 0.1294, 0.1504, 0], ["Al", "4g", 0.1387, 0.4096, 0], ["B", "4h", 0.026, 0.6943, 0.5], ["B", "4h", 0.116, 0.5468, 0.5], ["B", "4h", 0.1341, 0.9701, 0.5], ["B", "4h", 0.2107, 0.8126, 0.5]]}}, "notes_on_the_results": {"notes": ["Another structure of this formula, one from the Materials Project in space group Cmmm, lies 3 meV per atom above the crystal, which counts as a tie, and has nearly the same volume.", "The relaxed crystal is itself among the listed phases, one from the Materials Project, and the Materials Project or the COD lists a sample in its space group.", "No lower state came from starting with parallel or opposed spins. The first, coarse run had moments, which died in the relaxation."]}, "run_times": {"relaxation_and_ground_state": ["Our DFT code, r²SCAN single point (24 atoms, 48 k-points, spin-polarised): 64 s on 4 vCPUs (AMD EPYC).", "Our DFT code, r²SCAN relaxation, 2 runs (24 atoms, 162 k-points, spin-polarised): 27 s (6 steps) and 27 s (7 steps) on 16 vCPUs (AMD EPYC).", "Our DFT code, r²SCAN single point, 8 runs: from 11 s (24 atoms, 360 k-points) to 21 s (48 atoms, 72 k-points, spin-polarised, light settings) on 16 vCPUs (AMD EPYC), summing to 2.0 min.", "Our DFT code, r²SCAN single point, 2 runs (24 atoms, light settings): 14 s (150 k-points) and 22 s (144 k-points) on 4 vCPUs (AMD EPYC).", "Our DFT code, r²SCAN single point with band energies (24 atoms, 210 k-points, bands at 179 k-points): 12 s on 16 vCPUs (AMD EPYC).", "Our DFT code, r²SCAN single point with density of states (24 atoms, 135 k-points, 1,080-point k-mesh for the density of states): 15 s on 16 vCPUs (AMD EPYC).", "Our DFT code, r²SCAN+SOC single point with density of states (24 atoms, 135 k-points, 1,080-point k-mesh for the density of states): 72 s on 16 vCPUs (AMD EPYC).", "Together these used 80 vCPU-minutes."]}}